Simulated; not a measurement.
{"material": "amorphous Sn₅₄Hf₂₆Si₁₂W₈ oxide", "nominal_atomic_percent": {"Hf": 8.44, "O": 67.53, "Si": 3.9, "Sn": 17.53, "W": 2.6}, "how_its_cells_were_made": "The learned potential PET-MAD-S 1.6 cooled 6 melts of about 101 atoms (starting temperature 3500 to 4500 K) at 77 to 98 K/ps, with its pressure corrected to DFT's, to 45% of their starting temperature, and then to 300 K in a few ps. VASP, in r²SCAN+rVV10 without spin, then relaxed each glass's atoms and volume at 0 K. Springs kept the hot anions from pairing. So fast a quench leaves more disorder than a real glass has, and the composition may really crystallise or unmix.", "cell": "Number 2 of 5. One cell's values scatter about the glass's.", "atoms_in_the_cell": {"Hf": 9, "O": 68, "Si": 4, "Sn": 18, "W": 2}, "structure": {"method": "A learned potential's quench, last relaxed in r²SCAN+rVV10 by our DFT code.", "cubic_cell_side_angstrom": 10.943, "positions_angstrom": {"Hf": [[2.02, 9.58, 3.26], [5.84, 5.48, 0.01], [10.11, 1.93, 6.14], [2.72, 6.83, 0.42], [6.6, 7.82, 3.46], [8.6, 4.73, 5.36], [0.73, 3.97, 3.36], [3.34, 3.61, 1.53], [9.06, 0.44, 0.36]], "O": [[2.9, 4.26, 3.4], [4.18, 9.62, 3.08], [6.91, 10.41, 7.24], [4.9, 3.47, 0.03], [10.31, 0.31, 9.54], [2.62, 6.09, 5.46], [1.0, 5.92, 3.54], [8.07, 6.15, 6.92], [6.68, 4.23, 5.97], [10.26, 3.54, 4.64], [1.73, 2.36, 2.4], [8.0, 1.28, 1.79], [5.1, 0.86, 0.36], [4.13, 6.24, 9.98], [4.91, 10.05, 9.11], [7.63, 1.55, 10.19], [3.79, 8.6, 0.04], [0.08, 8.53, 3.51], [1.85, 2.95, 5.43], [9.14, 10.39, 4.01], [2.46, 2.7, 10.78], [5.16, 2.84, 2.53], [10.81, 3.85, 10.1], [2.62, 0.64, 9.43], [9.03, 6.49, 0.7], [6.51, 4.82, 9.23], [4.85, 7.02, 4.39], [7.84, 6.23, 4.06], [8.46, 8.22, 2.71], [10.12, 4.5, 2.03], [1.37, 4.91, 7.2], [6.5, 9.45, 4.64], [3.22, 3.28, 8.12], [2.3, 8.48, 4.94], [7.67, 3.75, 3.64], [4.15, 5.59, 1.56], [2.56, 7.74, 2.28], [0.92, 7.03, 10.67], [9.65, 9.7, 1.31], [0.37, 2.39, 7.96], [5.98, 1.12, 4.76], [6.54, 7.4, 10.23], [2.54, 10.85, 1.44], [0.31, 7.91, 6.81], [3.13, 8.18, 8.11], [4.23, 5.5, 7.13], [10.09, 6.14, 5.71], [2.89, 0.45, 4.26], [6.64, 6.51, 1.74], [0.6, 0.77, 5.37], [0.54, 10.89, 2.83], [3.03, 0.94, 6.73], [4.28, 3.46, 5.5], [6.26, 9.08, 1.67], [7.79, 9.96, 10.4], [9.65, 8.82, 8.56], [8.34, 1.59, 5.5], [1.04, 10.1, 7.93], [7.28, 4.14, 0.84], [5.47, 1.73, 8.43], [9.98, 6.17, 8.68], [8.67, 8.55, 6.13], [5.67, 7.46, 7.43], [0.16, 1.3, 0.66], [4.21, 9.56, 6.31], [9.64, 0.07, 7.06], [9.25, 3.67, 7.03], [1.73, 4.98, 1.11]], "Si": [[2.1, 1.29, 5.47], [9.67, 9.34, 2.95], [1.28, 0.91, 1.8], [10.44, 10.24, 8.24]], "Sn": [[6.52, 2.29, 0.98], [3.89, 7.53, 6.27], [6.65, 0.24, 8.98], [4.78, 10.6, 4.76], [5.95, 3.03, 4.44], [3.01, 10.26, 7.91], [0.71, 7.19, 5.02], [3.23, 6.21, 3.44], [4.54, 10.06, 1.14], [6.26, 5.49, 7.47], [10.67, 4.38, 8.18], [10.78, 5.5, 0.33], [8.04, 10.53, 5.65], [7.86, 8.26, 0.62], [8.18, 5.22, 2.27], [4.05, 2.11, 9.65], [0.9, 1.77, 9.76], [4.88, 8.04, 9.24]], "W": [[9.53, 7.44, 7.26], [2.99, 4.17, 6.62]]}}, "density": {"method": "The volume that VASP's r²SCAN+rVV10 gave after the learned potential's quench.", "known_error": "It was 4% from the measured density (root mean square) in 45 oxide glasses and dense films.", "g_per_cm3": 6.73}, "thermal_conductivity": {"method": "Calculated by the harmonic theory of Allen and Feldman, in r²SCAN+rVV10 without spin, by our plane-wave PAW DFT code. That relaxed the cell's atoms again at its volume, to 0.003 eV/Å, and found its force constants by perturbation theory, at 500 eV and Γ. They were interpolated to 4×4×4 wavevectors, with the long-ranged forces of the Born charges. A mode's diffusivity sums its couplings to the others by the heat flux, and we gave that sum's delta function a Gaussian's standard deviation of 1.2 meV, which is four spacings of the lower half of the modes. The modes have Bose–Einstein statistics, and the structure is frozen at every temperature. Anharmonicity, the long free paths of sound waves, any electrons' heat and a film's interfaces are left out.", "known_error": "It usually reads low, and it failed its check on films. For about 55 bulk oxide glasses at room temperature, it gave a median 0.8 of the measured value, and 0.65 to 1.1 for eight in ten. About a quarter of those were measured as diffusivities, which we multiplied by our own heat capacities. For 19 oxide and nitride films the median was 0.8 too, but that range was 0.5 to 1.6, and it predicted the changes between one laboratory's films no better than assuming none. In–Zn and In–Ga–Zn oxides read 0.45 to 0.75, and no oxide of Hf or Zr could be checked. Other temperatures are nearly unchecked, and the cold values can be much lower still, as Si₃N₄'s was at 100 K.", "at_300_k_w_per_m_k": 0.686, "along_x_y_and_z_at_300_k_w_per_m_k": [0.709, 0.69, 0.66], "by_temperature_w_per_m_k": {"100 K": 0.363, "150 K": 0.487, "200 K": 0.577, "250 K": 0.641, "300 K": 0.686, "400 K": 0.744, "500 K": 0.776, "600 K": 0.796}}, "dielectric_response": {"method": "Perturbation theory in r²SCAN+rVV10 by our DFT code, on a shifted 2×2×2 mesh, with the ions' part from the harmonic modes at Γ. One soft mode can dominate that part in a cell.", "known_error": "These weren't themselves checked against measurements. In 356 oxide cells both constants were a median 2% above those of a method in VASP, whose static constant erred by about 25% against measured oxides. That one was 1.6 to 1.8 times too high for five of nine films with much La or Zr, and only 0.4 to 0.6 of the four highest measured constants, those of Nb₂O₅, SrTa₂O₆, LaLuO₃ and a bismuth borate.", "electronic_dielectric_constant": 3.99, "static_dielectric_constant": 15.5, "mean_born_charges_e": {"Hf": 4.8, "O": -2.13, "Si": 3.58, "Sn": 4.15, "W": 6.19}}, "notes_on_the_results": {"remarks": ["One melt gave no relaxation. The relaxation stalled."]}, "run_times": ["r²SCAN+rVV10 relaxation, perturbation theory with a field and Allen–Feldman sums in our DFT code (101 atoms): 670 s on 16 vCPUs (AMD EPYC)."]}